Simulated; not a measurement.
{"formula": "C8H6O6Pb", "space_group": "P-1", "property": "orbital make-up of the electronic states", "method": {"name": "r²SCAN+rVV10, with Löwdin's projections of the states", "program": "our DFT code", "known_error": "In our tests on 61 crystals, our DFT code and VASP agreed within 0.05 eV on a centre and 1 point on a share nine times in ten, but another choice of orbitals often changes a share by 10 to 60% of itself, and typically moves a centre by 0.1 eV, or by 0.3 for an early metal's d and 0.7 for a metal's p."}, "notes": ["Our DFT code projects the states on free atoms' orbitals, made orthogonal by Löwdin's method, and our own script averages over energy, so counts and shares are approximate.", "A shell's centre is the mean energy of the middle 80% of its filled states, over all its element's atoms, and its marks are the means around their 10% and 90% points. Its count includes its share of the bonds, so a formally empty shell has one too.", "What a shell has below the lowest energy that is counted, as in the 2s bands of N, O and F, is left out, so its count can be short.", "Energies are from the valence-band top, and states are counted down to −12 eV, or −17 for Pb 6s. A shell may have gaps between its marks, so its centre is a mean and needn't be a level. Weight in a distant band can pull a mark far out, and the centre too.", "The shares of the highest filled and the lowest empty state are means over any states that are degenerate with them. Those within 0.3 eV can differ, since a flatter band nearby can outweigh that state.", "The rest of the states lies in shells that aren't named, such as most elements' outer s, or in no orbital, as between the atoms.", "These states are calculated without spin–orbit coupling, which would split Pb 6p.", "The remaining notes are on the crystal's structure and ground state.", "The gap in r²SCAN+rVV10 is typically 20 to 30% too narrow, by our tests."], "values": {"filled_shells": {"Pb 6s": {"electrons_per_atom": 1.9, "centre_eV": -5.46, "lower_mark_eV": -8.3, "upper_mark_eV": -0.8}, "Pb 6p": {"electrons_per_atom": 0.9, "centre_eV": -3.6, "lower_mark_eV": -7.4, "upper_mark_eV": -1.2}, "H 1s": {"electrons_per_atom": 0.5, "centre_eV": -6.59, "lower_mark_eV": -10.0, "upper_mark_eV": -3.6}, "C 2p": {"electrons_per_atom": 2.5, "centre_eV": -5.14, "lower_mark_eV": -9.9, "upper_mark_eV": -1.0}, "O 2p": {"electrons_per_atom": 4.7, "centre_eV": -3.81, "lower_mark_eV": -8.0, "upper_mark_eV": -1.1}}, "shares_within_0.3_eV_of_the_valence_band_top_percent": {"C 2p": 72, "O 2p": 26, "Pb 6p": 1, "Pb 6s": 1, "the rest": 1}, "shares_within_0.3_eV_of_the_conduction_band_bottom_percent": {"C 2p": 74, "O 2p": 17, "Pb 6p": 5, "the rest": 4}, "shares_of_the_highest_filled_state_percent": {"C 2p": 67, "O 2p": 30, "Pb 6s": 1, "the rest": 1}, "shares_of_the_lowest_empty_state_percent": {"C 2p": 73, "O 2p": 16, "Pb 6p": 6, "the rest": 4}}, "structure": {"cell": {"a": 6.567, "b": 7.854, "c": 8.141, "alpha": 79.14, "beta": 82.37, "gamma": 85.77}, "sites": [["Pb", "2i", 0.0583, 0.0881, 0.2128], ["H", "2i", 0.1621, 0.5801, 0.6995], ["H", "2i", 0.2514, 0.5712, 0.9398], ["H", "2i", 0.2617, 0.7234, 0.0425], ["H", "2i", 0.3545, 0.0674, 0.608], ["H", "2i", 0.3665, 0.4967, 0.1978], ["H", "2i", 0.4684, 0.7807, 0.8095], ["C", "2i", 0.2161, 0.7471, 0.3795], ["C", "2i", 0.2133, 0.2486, 0.8586], ["C", "2i", 0.219, 0.493, 0.6139], ["C", "2i", 0.2505, 0.3164, 0.6742], ["C", "2i", 0.2575, 0.5585, 0.4426], ["C", "2i", 0.3212, 0.2041, 0.563], ["C", "2i", 0.331, 0.4472, 0.3312], ["C", "2i", 0.3637, 0.2707, 0.3918], ["O", "2i", 0.1579, 0.8471, 0.4814], ["O", "2i", 0.1779, 0.0874, 0.9077], ["O", "2i", 0.2162, 0.348, 0.9622], ["O", "2i", 0.2365, 0.802, 0.2202], ["O", "2i", 0.2701, 0.6963, 0.928], ["O", "2i", 0.4337, 0.1587, 0.2851]], "relaxed_in": "r²SCAN+rVV10", "starting_structure": "a measured one from the Crystallography Open Database"}, "ground_state": {"method": "r²SCAN+rVV10", "program": "our DFT code", "energy_above_hull_meV_per_atom": 140, "magnetic_order": "none"}, "notes_on_the_results": {"notes": ["The remaining notes are on the crystal's structure and ground state.", "Its volume ends 6% smaller than in the measured structure from which it began. The calculation leaves out thermal and zero-point expansion."]}, "run_times": {"this_property": ["Our DFT code, r²SCAN+rVV10 single point with density of states (42 atoms, 4×4×4 k-mesh, 504-point k-mesh for the density of states): 1.8 min on 16 vCPUs (AMD EPYC)."]}}